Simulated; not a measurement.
{"material": "amorphous Ga₀.₇Ta₀.₃O₁.₈ on InP", "family": "amorphous insulators on silicon, germanium and other cubic channels", "design": {"channel": "InP", "host": "Ga", "guest": "Ta", "share": 0.3, "nitrogen": 0}, "what": "band alignment of amorphous Ga₀.₇Ta₀.₃O₁.₈ and InP(001), as the mean of 10 stacks", "method": "A stack is periodic, with two abrupt interfaces on InP(001), and has no native oxide, interlayer, hydrogen or fixed charge. Both of the channel's faces end in In. The insulator has just enough extra anions to take the electrons of the faces' cut bonds. The insulator was melted and quenched between the faces by the learned potential PET-MAD, with every mass set to 25 u, under restraints that keep the channel whole, its back bonds free of anions, the anions apart and the film unpolarised. Then r²SCAN relaxed it for up to about eight steps at one k-point, with the channel's inner planes held, and lined up the two sides by the potentials at their atoms. The insulator's edges are medians over 6 cells of the glass alone, which PET-MAD quenched and r²SCAN relaxed. They are from PBE0 with 1/ε∞ of exact exchange, in one snapshot of PET-MAD's zero-point and 300 K vibrations. The channel's edges are HSE06's at r²SCAN's lattice, with the valence edge raised as spin–orbit coupling raises r²SCAN's. The code is our DFT code, but for the channel's lattice and spin–orbit shift and the glass's ε∞, which are VASP's. The optical permittivity is from r²SCAN in VASP.", "check_against_measurements": {"summary": "This method failed its check, against internal photoemission from one group on 12 channels and photoemission from seven groups on silicon. Between channels, a change in the insulator's conduction edge over the channel's valence edge was 0.68 eV off (root mean square), where 0.5 was allowed and predicting no change gives 0.70. A change of insulator was 0.69 eV off for electrons, against 0.64, and 0.87 for holes, against 0.92. Without silica, both were about twice as far off as predicting no change. Against internal photoemission, the conduction edges of insulators other than silica lay 0.5 eV too low on silicon, on average, and 0.5 eV too high on germanium. Barriers for holes were 0.7 eV too high on average, and Al₂O₃'s and HfO₂'s on silicon 0.9 to 2.3 eV too high. Nine of the alloy channels weren't compared, SiGe among them. The channel's gap, which the barrier for electrons subtracts, is unchecked, as are the density, the permittivity and the bonds.", "properties": {}}, "caveats": ["The potential feels no long-range field, and it sets where the ions near the interface end up, and so the interface's dipole. Melting eight pairs again in r²SCAN moved their mean barriers by up to 0.7 eV, and the standard errors leave that out.", "A stack has a gap if r²SCAN gives it over 0.3 eV at its one k-point. The others are averaged in, and the mean is unsound if they are the majority.", "By our own rule, a cell is partly crystallised if its cations' strongest Bragg peak is over half a perfect crystal's. Glassy ones have 0.15 to 0.4 of it, and some lie between.", "The hybrid's gaps of these glasses can miss those of real films by about 2 eV either way. Silica's is 9.9 eV against a measured 8.9 (Afanas'ev and Stesmans, 2000)."], "percent_of_stacks_with_a_gap": 100.0, "channel_gap_ev": 1.329, "values": {"electron_barrier_ev": 1.548, "hole_barrier_ev": 2.777, "insulator_gap_ev": 5.654, "density_g_cm3": 5.686, "optical_permittivity": 3.416}, "standard_errors_of_sampling": {"electron_barrier_ev": 0.116, "hole_barrier_ev": 0.094, "insulator_gap_ev": 0.081, "density_g_cm3": 0.082, "optical_permittivity": 0.056}, "standard_deviation_between_stacks_ev": 0.279, "with_the_glass_edges_from": {"r2scan": {"electron_barrier_ev": 0.784, "hole_barrier_ev": 1.443}, "hse06": {"electron_barrier_ev": 1.167, "hole_barrier_ev": 2.214}, "dielectric_dependent_pbe0_at_rest": {"electron_barrier_ev": 1.642, "hole_barrier_ev": 2.854}}, "partly_crystallised_but_counted_with_the_rest": {"stacks": "0 of 10", "cells_of_the_glass": "0 of 6"}, "definitions": "The barrier for holes is the channel's valence edge less the insulator's, and that for electrons is the insulator's conduction edge less the channel's. By our own rule, the glass's valence edge passes over one filled level for every 20 anions, which in oxides usually puts it 0.2 to 0.7 eV under the highest, and with nitrogen can put it further. Its conduction edge passes over up to as many empty levels that are spread over fewer than ten atoms.", "run_times": ["r²SCAN and HSE06 on the channel's crystal in our DFT code (8 atoms): 28 s on 16 vCPUs (AMD EPYC).", "melt, quench and vibrations of the glass with PET-MAD, 6 runs (112 atoms): 1,640 to 2,777 s each on 4 vCPUs (AMD EPYC).", "r²SCAN relaxation of the glass in our DFT code, 6 runs (112 atoms): 153 to 510 s each on 16 vCPUs (AMD EPYC, Intel Xeon).", "levels of the glass in our DFT code, once with HSE06 and twice with dielectric-dependent PBE0, 6 runs (112 atoms): 334 to 880 s each on 16 vCPUs (AMD EPYC, Intel Xeon).", "melt and quench of the insulator on the channel with PET-MAD, 10 runs (257 atoms): 969 to 1,777 s each on 16 vCPUs (AMD EPYC, Intel Xeon).", "r²SCAN relaxation of the stack in our DFT code, 10 runs (257 atoms): 211 to 493 s each on 16 vCPUs (AMD EPYC, Intel Xeon)."]}